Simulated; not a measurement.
{"formula": "Ti6P2N", "space_group": "C2/m", "property": "relaxed structure and formation energy", "method": {"name": "r²SCAN", "program": "dft", "known_error": "On compounds other than oxides and halides in our tests, it missed measured formation enthalpies by 0.06 eV per atom and volumes by 1.6% on average. Its competing phases and elements may have used any of our builds. Put on one zero, their energies agreed within 0.13 meV per atom in nine of ten, but about one magnetic run in fifty ended in another state."}, "notes": ["A learned potential took the relaxation's first steps, and DFT finished it. No distortion of lower symmetry was looked for, except any that an order of spins or orbitals brings, so the crystal may be unstable against one.", "The hull is built from a list of measured and predicted phases of these elements, in the same method. Most of those were relaxed by a learned potential and then loosely by DFT, which in a few left the potential's cell as it was.", "In our tests the cohesive energies of 22 transition metals missed by 0.4 eV per atom on average, and a compound carries its elements' errors in proportion.", "The states at the Fermi level are averaged over about 0.1 eV.", "A label such as Ti1 counts that element's sites, in the structure's order.", "The formation energy is relative to ω-Ti (lower in r²SCAN than its usual form), black P (measured enthalpies usually start from red P or else from white P, which lies higher) and N₂ molecules.", "Our list of phases has no other structure of this formula, so none was compared."], "values": {"formation_energy_eV_per_atom": -1.249, "energy_above_hull_meV_per_atom": 23, "cohesive_energy_eV_per_atom": 5.66, "band_gap_eV": 0.0, "states_at_fermi_level_per_eV_per_atom": 0.69, "unenhanced_sommerfeld_coefficient_mJ_per_K2_per_mol_of_atoms": 1.62, "density_g_per_cm3": 4.85, "volume_Å3_per_atom": 13.82, "magnetic_order": "none", "dimensions_of_bonding": 3, "is_polar": false, "nearest_neighbours_Å": {"Ti–N": 2.06, "Ti–P": 2.48}, "neighbours": {"Ti1": "1 N at 2.06 Å, 3 P (2 at 2.53 and 1 at 3.01 Å) and 12 Ti at 2.93 to 3.45 Å", "Ti2": "3 P (2 at 2.48 and 1 at 2.57 Å) and 11 Ti at 2.83 to 3.36 Å", "Ti3": "2 N at 2.13 Å (100° apart), 3 P (2 at 2.53 and 1 at 2.59 Å) and 11 Ti at 2.73 to 3.45 Å", "P": "9 Ti (8 at 2.48 to 2.59 and 1 at 3.01 Å)", "N": "6 Ti (2 at 2.06 and 4 at 2.13 Å) [NTi₆ octahedron, angles 80 to 100°]"}, "lowest_mixture_of_other_formulas": [{"formula": "Ti3PN", "space_group": "Cmcm", "share_of_atoms": 0.556, "formation_energy_eV_per_atom": -1.547, "structure_is_from": "Alexandria"}, {"formula": "Ti3P", "space_group": "P4_2/n", "share_of_atoms": 0.444, "formation_energy_eV_per_atom": -0.927, "structure_is_from": "the Materials Project"}], "energy_above_that_mixture_meV_per_atom": 23}, "structure": {"cell": {"a": 9.879, "b": 3.254, "c": 7.742, "beta": 90.41}, "sites": [["Ti", "4i", 0.0564, 0, 0.744], ["Ti", "4i", 0.3604, 0, 0.5518], ["Ti", "4i", 0.3662, 0, 0.9535], ["P", "4i", 0.248, 0, 0.2513], ["N", "2a", 0, 0, 0]], "relaxed_in": "r²SCAN", "before_relaxation": {"source": "a calculated one, made by putting other elements into a structure from the Materials Project or the Crystallography Open Database and relaxing it with the learned potential PET-OMat", "space_group": "C2/m", "cell": {"a": 9.899, "b": 3.266, "c": 7.759, "beta": 90.46}, "sites": [["Ti", "4i", 0.0562, 0, 0.7438], ["Ti", "4i", 0.3607, 0, 0.5528], ["Ti", "4i", 0.366, 0, 0.9526], ["P", "4i", 0.2482, 0, 0.252], ["N", "2a", 0, 0, 0]]}}, "notes_on_the_results": {"notes": ["Through its 3 P and 1 N, Ti1 shares edges with 6 Ti, and corners with 17 Ti (Ti–P/N–Ti 64 to 180°). Through its 3 P, Ti2 shares edges with 4 Ti, and corners with 16 Ti (Ti–P–Ti 64 to 139°). Through its 3 P and 2 N, Ti3 shares edges with 11 Ti, and corners with 12 Ti (Ti–N/P–Ti 118 to 180°).", "The relaxed crystal is itself among the listed phases, one from Alexandria.", "No lower state came from starting with parallel or opposed spins."]}, "run_times": {"relaxation_and_ground_state": ["r²SCAN single point, 3 runs (9 atoms): from 11 s (324 k-points, light settings) to 20 s (80 k-points, spin-polarised) on 4 vCPUs (AMD EPYC), summing to 43 s.", "r²SCAN single point, 9 runs: from 8 s (9 atoms, 288 k-points, spin-polarised, light settings) to 24 s (18 atoms, 162 k-points, spin-polarised, light settings) on 16 vCPUs (AMD EPYC), summing to 2.2 min.", "r²SCAN relaxation (9 atoms, 288 k-points, 6 steps): 13 s on 16 vCPUs (AMD EPYC).", "r²SCAN single point with band energies (9 atoms, 400 k-points, bands at 451 k-points): 10 s on 16 vCPUs (AMD EPYC).", "Together these used 44 vCPU-minutes."]}}